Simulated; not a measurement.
{"formula": "ErPdSb", "space_group": "F-43m", "property": "relaxed structure and ground state", "method": {"name": "PBE", "program": "our DFT code", "in_general": "The crystal is relaxed with density functional theory in our DFT code, a plane-wave PAW code, using PBE, a GGA functional, with spin. DFT starts from a learned potential's guess (PET-MAD or PET-OMat) where that lies near the starting structure, and from the starting structure too where the guess goes far. A few collinear magnetic orders are tried wherever a moment survives, and the relaxation keeps the starting symmetry unless such an order lowers it. All this is at 0 K, for perfectly ordered crystals, without zero-point energy, spin–orbit coupling, a Hubbard U or long-range dispersion forces.", "caveats": ["Holding 4f in the core can leave false steps in formation energy against La and Lu, which keep it in the valence. We haven't measured them in PBE. A frozen 4f shell overstates the lanthanides' contraction. In our r²SCAN tests against measured cells, insulators' volumes were typically 2% too large with Pr or Nd and 1 to 2% too small with Dy to Tm, against 0.5% too large with Y, La or Lu.", "Our PAW files hold the 4f electrons of Er in the core, as those of a trivalent ion, so its 4f moments and levels are left out unless a method treats that shell by name."]}, "notes": ["Er is calculated as trivalent, with its 4f electrons held in the core, so their moment and levels are left out. Its PAW file is pslibrary's, regenerated by Quantum ESPRESSO 7.5's atomic code with an added f projector that was set by agreement with VASP.", "Holding 4f in the core can leave false steps in formation energy against La and Lu, which keep it in the valence. We haven't measured them in PBE. A frozen 4f shell overstates the lanthanides' contraction. In our r²SCAN tests against measured cells, insulators' volumes were typically 2% too large with Pr or Nd and 1 to 2% too small with Dy to Tm, against 0.5% too large with Y, La or Lu."], "structure": {"cell": {"a": 6.562}, "sites": [["Er", "4a", 0, 0, 0], ["Pd", "4c", 0.25, 0.25, 0.25], ["Sb", "4b", 0.5, 0.5, 0.5]], "relaxed_in": "PBE", "starting_structure": "a calculated one from the Materials Project", "before_relaxation": {"space_group": "F-43m", "cell": {"a": 6.524}, "sites": [["Er", "4a", 0, 0, 0], ["Pd", "4c", 0.25, 0.25, 0.25], ["Sb", "4b", 0.5, 0.5, 0.5]]}}, "values": {"volume_Å3_per_atom": 23.55, "density_g_per_cm3": 9.29, "formation_energy_eV_per_atom": -1.108, "band_gap_eV": 0.21, "least_direct_gap_eV": 0.73, "magnetic_order_without_4f_moments": "none"}, "notes_on_the_results": {"notes": ["Relaxed ErPdSb: space group F-43m, 3 atoms in the primitive cell, 23.55 Å³ per atom, 9.29 g/cm³", "Neighbours: Er has 4 Pd at 2.84 Å and 6 Sb at 3.28 Å. Pd has 4 Sb at 2.84 Å and 4 Er at 2.84 Å. Sb has 4 Pd at 2.84 Å and 6 Er at 3.28 Å.", "Formation energy: −1.108 eV per atom, from hcp Er (space group P6_3/mmc), fcc Pd (space group Fm-3m) and rhombohedral Sb (space group R-3m).", "Magnetism: no moments survive from a start with parallel spins. Er's 4f moment is left out, since its 4f electrons are held in the core.", "Band gap (PBE): 0.21 eV, indirect, from Γ to X. The least direct gap is 0.73 eV, at Γ."]}, "run_times": {"this_calculation": ["Our DFT code, PBE single point, 4 runs (3 atoms): from 2 s (6×6×6 k-mesh, light settings) to 4 s (5×5×5 k-mesh, spin-polarised) on 4 vCPUs (Intel Xeon), summing to 12 s.", "Our DFT code, PBE relaxation (3 atoms, 7×7×7 k-mesh, 5 steps): 11 s on 4 vCPUs (Intel Xeon).", "Our DFT code, PBE single point with band energies, 2 runs (3 atoms, 7×7×7 k-mesh): 4 s (bands at 6 k-points) and 6 s (bands at 72 k-points) on 4 vCPUs (Intel Xeon).", "Together these used 2.2 vCPU-minutes."]}}